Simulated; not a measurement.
{"formula": "NiSeS", "space_group": "P2_13", "property": "lattice thermal conductivity", "of": {"temperature_K": 300}, "method": {"name": "the phonons' Boltzmann equation with three-phonon, four-phonon and isotope scattering but none by spins, and wave-like tunnelling between branches, on forces from r²SCAN", "program": "The DFT code, phono3py 4.13 and FourPhonon 1.3, with our own scripts for the force constants", "known_error": "In our test of r²SCAN near 300 K on 44 crystals that are bonded in three dimensions, it lay typically 13% above single crystals' measured values and 50% above polycrystals', and one in ten was off by a factor of 2. None of those was a metal or a magnet, or held hydrogen."}, "notes": ["Se and S are ordered here on sites with like surroundings, over which a real sample may mix them at random. The conductivity is the ordered model's. Scattering by disorder is left out, so the disordered alloy's may be several times lower, above all where it mixes unlike masses.", "The conductivity is a mean over directions, for the perfect lattice as it is at 0 K, whether or not that survives to this temperature.", "The force constants were fitted to the forces in 46 randomly displaced supercells, with Born charges found by perturbation theory with PBEsol+U, on the crystal as relaxed in that, with a U of 6.2 eV on Ni.", "The strongest bonds set the cubic forces' share, which says little of a loosely held atom.", "The carriers' medians are weighted by the heat that each mode carries, and that of the free path needn't be the product of the other two. These medians follow whichever modes still carry the heat, so more scattering can raise them.", "Branches are counted from the lowest at each wavevector.", "The phonons' mesh has 729 wavevectors, and a listed mode's share of the heat is that of all its equivalent wavevectors together. The modes nearest Γ also stand for the longer waves that the mesh misses, so their shares, and those of the lowest frequencies, depend on the mesh.", "Tunnelling between branches is in the conductivity, and is left out of the shares of the heat and of the medians.", "The grains' walls are taken to scatter every phonon.", "The heat capacity and the diffusivity too are the vibrations' alone.", "Wavevectors q are in the reciprocal axes of the conventional cell.", "The remaining notes are on the crystal's structure and ground state.", "r²SCAN's large moments can open a gap in a chalcogenide or pnictide of Fe, Co or Ni that is really a metal, as FeSe is, though a real gap may also be over twice as wide.", "r²SCAN can choose the wrong magnetic order, or give one to a crystal that really has none."], "caution": "The crystal's structure or ground state is in some doubt; see the notes after the results.", "structure": {"cell": {"a": 5.865}, "sites": [["Ni", "4a", 0.0099, 0.0099, 0.0099], ["Se", "4a", 0.388, 0.388, 0.388], ["S", "4a", 0.6079, 0.6079, 0.6079]], "relaxed_in": "r²SCAN", "starting_structure": "a calculated one from the Open Quantum Materials Database"}, "values": {"conductivity_W_per_m_K": 7.4, "isotopically_pure_conductivity_W_per_m_K": 7.7, "conductivity_in_100_nm_grains_W_per_m_K": 4.8, "frequency_below_which_heat_is_carried_in_100_nm_grains_cm-1": {"50%": 86, "90%": 152}, "percent_of_heat_by_the_lowest_three_branches_in_100_nm_grains": 72, "lattice_thermal_diffusivity_mm2_per_s": 3.3, "isochoric_heat_capacity_MJ_per_m3_K": 2.26, "heat_carriers": {"median_free_path_nm": 41, "median_speed_km_per_s": 3.0, "median_lifetime_ps": 12, "percent_of_heat_capacity_that_carries_half_the_heat": 1.3}, "frequency_below_which_heat_is_carried_cm-1": {"50%": 73, "90%": 133}, "percent_of_heat_by_frequency_cm-1": {"0 to 40": 18, "40 to 60": 24, "60 to 80": 14, "80 to 100": 21, "100 to 120": 9, "120 to 140": 5, "140 to 160": 4, "160 to 180": 4, "over 180": 1}, "percent_of_heat_by_branch": {"1": 36, "2": 19, "3": 25, "4": 5, "5": 3, "6": 1, "7 to 36": 11}, "modes_that_carry_the_most_heat": [{"branch": 1, "at": "q = (1/9, 1/9, 0)", "equivalent_wavevectors": 12, "frequency_cm-1": 29, "speed_km_per_s": 3.2, "lifetime_ps": 80, "percent_of_heat": 6.1}, {"branch": 3, "at": "q = (1/9, 1/9, 0)", "equivalent_wavevectors": 12, "frequency_cm-1": 48, "speed_km_per_s": 5.2, "lifetime_ps": 28, "percent_of_heat": 5.5}, {"branch": 3, "at": "q = (1/9, 0, 0)", "equivalent_wavevectors": 6, "frequency_cm-1": 34, "speed_km_per_s": 5.4, "lifetime_ps": 25, "percent_of_heat": 3.1}, {"branch": 1, "at": "q = (1/9, 0, 0)", "equivalent_wavevectors": 6, "frequency_cm-1": 20, "speed_km_per_s": 3.2, "lifetime_ps": 67, "percent_of_heat": 3.0}, {"branch": 3, "at": "q = (1/9, 1/9, 1/9)", "equivalent_wavevectors": 8, "frequency_cm-1": 58, "speed_km_per_s": 5.1, "lifetime_ps": 26, "percent_of_heat": 2.8}, {"branch": 1, "at": "q = (2/9, 0, 1/9)", "equivalent_wavevectors": 12, "frequency_cm-1": 46, "speed_km_per_s": 3.1, "lifetime_ps": 51, "percent_of_heat": 2.8}, {"branch": 2, "at": "q = (1/9, 0, 0)", "equivalent_wavevectors": 6, "frequency_cm-1": 21, "speed_km_per_s": 3.2, "lifetime_ps": 61, "percent_of_heat": 2.7}, {"branch": 3, "at": "q = (2/9, 1/9, 1/9)", "equivalent_wavevectors": 24, "frequency_cm-1": 80, "speed_km_per_s": 4.7, "lifetime_ps": 11, "percent_of_heat": 2.6}], "heat_capacity_weighted_anharmonic_linewidth_percent_of_frequency": 0.89, "cubic_forces_at_classical_thermal_displacements_percent_of_harmonic": 16, "four_phonon_percent_of_heat_carrying_phonons_scattering": 5, "tunnelling_percent_of_conductivity": 2}, "ground_state": {"method": "r²SCAN", "program": "dft", "energy_above_hull_meV_per_atom": 18, "magnetic_order": "antiferromagnetic"}, "notes_on_the_results": {"notes": ["The forces are those of the antiferromagnetic state that was calculated, at 0 K. Its spins then have less symmetry than the crystal, so the fit averages the force constants over their domains, and misses the harmonic forces by 2.7%. Heat that the spins carry is left out, and so is their scattering of phonons. That scattering would lower the lattice's part, above all where the spins are disordered. In our test at 300 K, MnF₂, MnO and MnTe, and NiO and Fe₂O₃ with a U, came out at 0.7 to 1.4 times their measured conductivities, but Cr₂O₃ at 3.4 times.", "The conductivity would be 6% higher without four-phonon scattering, and 1% higher in the relaxation-time approximation.", "Our own correction for the longest sound waves, which phono3py's mesh samples poorly, gives 10% of the conductivity.", "By the fitted force constants, the lowest optical mode at Γ is 120 cm⁻¹, with 45% of its kinetic energy on Ni and 45% on Se; and the lowest mode of the waves that double the cell, at X, is 83 cm⁻¹, moving the atoms mostly across the wavevector, with 49% of its kinetic energy on Se, 37% on Ni and 14% on S. A mode can be low because its atoms are heavy, so these shares needn't show which atom is held most loosely.", "A separate calculation of its harmonic spectrum, by frozen waves, found no imaginary mode at its own wavevectors.", "The remaining notes are on the crystal's structure and ground state.", "In its magnetic order, a distortion strains the crystal by up to 0.3% and shifts atoms by up to 0.02 Å, which is averaged out in the structure that is given."]}, "run_times": {"this_property": ["Drawing of randomly displaced supercells: 1 s on 4 vCPUs (AMD EPYC).", "r²SCAN single point, 50 runs (spin-polarised): from 38 s (72 atoms, 2×2×2 k-mesh) to 3.9 min (120 atoms, 6 k-points) on 16 vCPUs, summing to 84 min.", "PBEsol+U single point (24 atoms, 24 k-points, spin-polarised): 30 s on 4 vCPUs (AMD EPYC).", "PBEsol+U single point, 2 runs (24 atoms, spin-polarised): 32 s (128 k-points) and 34 s (100 k-points) on 16 vCPUs (AMD EPYC).", "PBEsol+U relaxation (24 atoms, 48 k-points, spin-polarised, 5 steps): 30 s on 16 vCPUs (AMD EPYC).", "PBEsol+U single point with band energies, 4 runs (24 atoms, 100 k-points, spin-polarised): from 36 s (bands at 10 k-points) to 1.7 min (bands at 109 k-points) on 16 vCPUs, summing to 4.0 min.", "PBEsol+U DFPT permittivity and Born charges with their ground state (24 atoms, 64 k-points, further k-points of its own for the field's response, spin-polarised): 3.9 min on 16 vCPUs (AMD EPYC).", "phono3py and FourPhonon, phonon Boltzmann transport with three-phonon scattering and randomly sampled four-phonon processes, after a fit of force constants to given forces (12 atoms, 729 three-phonon q-points): 1.7 min on 16 vCPUs (AMD EPYC).", "Together these used 26 vCPU-hours."]}}